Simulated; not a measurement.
{"formula": "Ca2AuAs", "space_group": "Fm-3m", "property": "infrared spectrum", "method": {"name": "r²SCAN, from the harmonic vibrations at Γ and the Born charges", "program": "dft", "known_error": "In our tests of r²SCAN on 200 measured infrared and Raman lines of 41 crystals, half of the frequencies were within 1.6% and nine in ten within 7%, soft ones worst, but no intensity was compared with a measurement."}, "notes": ["By symmetry, the optical modes are T2g, seen in Raman spectra alone; and 2T1u, seen in infrared spectra alone.", "Only a few kinds of bond are examined in naming a mode's motion, so it may also stretch others.", "The lines are at their harmonic, transverse frequencies. Stability away from Γ wasn't calculated. Intensities are areas, averaged over directions and for a mole of the formula as it's written. A relative one has the largest as 100, and is null where symmetry forbids the line. Only the main shares of the kinetic energy are given.", "The remaining notes are on the crystal's structure and ground state.", "The ground state's two gaps alone don't show whether spin–orbit coupling has inverted the bands.", "With spin–orbit coupling a gap in r²SCAN is usually too narrow, unless the bands are inverted, so it needn't be nearer the real one than the gap without."], "caution": "Some of these results are doubtful; see the notes after them.", "structure": {"cell": {"a": 7.224}, "sites": [["Ca", "8c", 0.25, 0.25, 0.25], ["Au", "4a", 0, 0, 0], ["As", "4b", 0.5, 0.5, 0.5]], "relaxed_in": "r²SCAN", "starting_structure": "a calculated one from the Open Quantum Materials Database"}, "values": {"infrared_active_lines": 2, "strongest_line_cm-1": 146, "its_intensity_km_per_mol": 2276, "total_intensity_km_per_mol": 2360, "highest_polar_longitudinal_frequency_cm-1": 191, "lines": [{"frequency_cm-1": 68, "symmetry": "T1u", "relative_intensity": 4, "raman_active": false, "kinetic_energy": "As 45%, Au 42%"}, {"frequency_cm-1": 146, "symmetry": "T1u", "relative_intensity": 100, "raman_active": false, "kinetic_energy": "Ca 64%, As 34%", "motion": "stretches Ca–As"}, {"frequency_cm-1": 192, "symmetry": "T2g", "relative_intensity": null, "raman_active": true, "kinetic_energy": "Ca 100%"}]}, "ground_state": {"method": "r²SCAN", "program": "dft", "energy_above_hull_meV_per_atom": 57, "magnetic_order": "none"}, "notes_on_the_results": {"notes": ["The Born charges, as means over directions and each element's atoms, are 2.88 for Ca, −0.34 for Au and −5.42 for As. A flat surface's strongest phonon polariton, at which the permittivity is −1, lies at 190 cm⁻¹.", "Spin–orbit coupling more than halves the gap in r²SCAN, so these values, which leave it out, may be far off.", "The remaining notes are on the crystal's structure and ground state.", "In r²SCAN, a gap as narrow as this crystal's is often half the real one, or less."]}, "run_times": {"this_property": ["r²SCAN DFPT Γ-point phonons, permittivity and Born charges with their ground state (4 atoms, 432 k-points, 2,000-point k-mesh for the density and further k-points of its own for the field's response): 2.7 min on 4 vCPUs (Intel Xeon)."]}}